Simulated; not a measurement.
{"formula": "Ti5Ni6Al", "space_group": "Immm", "property": "magnetic moments under pressure", "method": {"name": "r²SCAN, from cells of slightly less and more volume with the shape and atoms relaxed, at 0 K", "program": "dft", "known_error": "In our tests of r²SCAN on three strongly magnetic metals, the net moment's fall with pressure was within 12% of the measured one in two of them, but three times too small in YFe₂, and in 29 crystals whose d ln m/d ln V was 1 or more, another meta-GGA found no magnetic order in half, and typically differed by a factor of two in the rest."}, "notes": ["The remaining notes are on the crystal's structure and ground state.", "r²SCAN can give a metal moments that are too large, or that the real one lacks, and can choose the wrong order."], "caution": "Some of these results are doubtful; see the notes after them.", "values": {"log_moment_slope_with_log_volume": 3.33, "hydrostatic_bulk_modulus_GPa": 168}, "structure": {"cell": {"a": 4.064, "b": 6.437, "c": 11.963}, "sites": [["Ti", "2a", 0, 0, 0], ["Ti", "4i", 0, 0, 0.324], ["Ti", "4j", 0.5, 0, 0.1494], ["Ni", "4h", 0, 0.2149, 0.5], ["Ni", "8l", 0, 0.276, 0.1715], ["Al", "2d", 0.5, 0, 0.5]], "relaxed_in": "r²SCAN", "starting_structure": "a calculated one from the Alexandria database"}, "ground_state": {"method": "r²SCAN", "program": "dft", "energy_above_hull_meV_per_atom": 49, "magnetic_order": "antiferromagnetic", "kind_of_order_is_decided_in_this_method": false}, "notes_on_the_results": {"notes": ["With 2% less and more volume (steps of 0.02 in ln V), and the shape and atoms relaxed, in the same magnetic order, the pressure changes by +3.51 and −3.22 GPa, which is a bulk modulus of 168 GPa. Each 1% of volume changes a by 0.36%, b by 0.27% and c by 0.37%.", "The integral of the spin density's size, which is 0.22 μB per atom, changes by −6.30% when squeezed and by +7.01% when stretched, so d ln m/d ln V is 3.33.", "Its elastic constants didn't settle whether the structure is mechanically stable, and these results are for it with its symmetry kept.", "The remaining notes are on the crystal's structure and ground state.", "The magnetic order is undecided, since the lowest states are too close to rank with confidence."]}, "run_times": {"this_property": ["r²SCAN relaxation in a fixed cell, 6 runs (24 atoms, 270 k-points, spin-polarised): from 66 s (2 steps) to 3.0 min (4 steps) on 16 vCPUs (Intel Xeon), summing to 13 min."]}}